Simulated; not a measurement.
{"step": "H2* + Cl* → HCl* + H*", "face": "tetragonal MoSi₂(110)", "about": "Part of a network of reactions for the thermal atomic layer deposition of MoSi2 on itself. The slab was cut from the crystal at rev-vdW-DF2's lattice (a = 3.215, c = 7.867 Å), and is 6.8 Å thick, with its lowest 50% of atoms held and Mo and Si outermost. In rev-vdW-DF2 its surface energy is 8% above that of the lowest face that was tried, (112), at chemical potentials midway between those of the film's equilibria with its two neighbouring solids. In rev-vdW-DF2's tests of this slab with Cl, CO and an adatom, a finer k-mesh than the energies' moved an energy of adsorption by up to 0.005 eV (0.2%), a wider cell (where the site was the same) by 0.007 eV (0.3%), and more held layers by 0.04 eV (2.1%), where the percentages are of those energies' mean size. The film is taken to be this form of the crystal, though it may grow in another, or be amorphous.", "method": "Plane-wave PAW DFT in our DFT code. rev-vdW-DF2 made the structures and vibrations, from starts that learned potentials proposed, and r²SCAN+rVV10, optB88-vdW and RPBE are single points on those structures. optB88-vdW is close kin to rev-vdW-DF2, so their agreement shows little, and RPBE has no dispersion, so it binds large fragments too weakly. A star marks what is adsorbed. Each fragment is alone in its cell on a clean face, where a film that grows is crowded and rough. Energies are electronic, with no zero-point energy unless they say so. The slab is Mo28Si56, with its lowest 42 atoms held, in a cell of 1.25 nm² by 22.5 Å, with a dipole correction. Its k-mesh is 2×2 shifted for structures and 3×3 for energies, which are extrapolated from a Gaussian smearing of 0.2 eV. Each energy had a search for lower electronic states. rev-vdW-DF2's also tested for a magnet, and the other methods have spin only where it found one. Wavenumbers are with the slab held still, so by the reduced mass the stretch of a bond to one of its atoms is too low, by up to about half where that atom is much the lighter. Reactants and products are each at their lowest found, and apart, from runs that aren't among those timed here. For a metal complex that any cycle doses, a whole silane, H2, O2, O3 and N2O, that is only among the forms in which it lands from the gas. Atoms count as bonded within 1.22 times the sum of their covalent radii plus 0.1 Å, and hollows of different stacking aren't told apart.", "search": "The learned potential PET-MAD began 18 scans and 40 guesses with the bonds half made, and refined the lowest, which it also tried at 24 other places. Another learned potential climbed from 32 copies of the lowest tops. DFT tried 3 of the lowest paths, and a lower one may exist. Moves between sites and conformers are taken to be faster than the step. One calculator jumped between all these structures, which is the likely cause of any warning on its trajectory's energy.", "known_errors": ["Against 15 barriers of small molecules on Ru, Rh, Ir and NiAl, derived from measurements (three are those of functionals that match molecular beams, one of them RPBE), the mean absolute error was 0.41 eV (46% of the mean size) in rev-vdW-DF2, 0.50 (55%) in r²SCAN+rVV10, 0.35 (39%) in optB88-vdW and 0.16 (18%) in RPBE. On average rev-vdW-DF2 put the 7 from the gas 0.56 eV (77%) too low, the 5 splittings on the surface 0.29 eV (31%) too low and the 3 recombinations 0.28 eV (22%) too high. In rev-vdW-DF2, 29 differences between them of over 0.2 eV (0.87 on average) were 58% off, and 86% had the right sign. So rev-vdW-DF2 missed our pass mark (0.2 eV and 25%, with differences under 50% off and 85% right in sign). RPBE met it. Trends between faces are barely tested. No measured case had a halogen, a precursor or a large ligand, or was on Mo or a silicide.", "A random 162 steps were searched again on PET-MAD alone, about three times as hard and from another seed. In rev-vdW-DF2 its top was over 0.1 eV lower (about 14% of a typical barrier) in 24, and that much higher in 11. Only 10 of the lower ones were converged saddles that lead to the products, and those were at most 0.5 eV lower.", "As a test of the program alone, VASP made r²SCAN+rVV10 single points on the same structures for 1099 steps of smaller fragments without spin. Its barriers differed from our DFT code's by a mean 0.004 eV (0.6% of their mean size), and by at most 0.03."], "outcome": "The top is a saddle that was converged on DFT's forces, with a negative curvature along its mode. DFT relaxations from its two sides gave the structures before and after it. Those could stop at 0.05 eV/Å, so either may be a shelf and no true minimum.", "top_above_the_reactants_eV": {"rev-vdW-DF2": 1.33, "r²SCAN+rVV10": 1.41, "optB88-vdW": 1.35, "RPBE": 1.33, "range": "0.08 eV, 6% of their mean size (0.08 eV without RPBE)"}, "reaction_energy_eV": {"rev-vdW-DF2": 1.31, "r²SCAN+rVV10": 1.38, "optB88-vdW": 1.33, "RPBE": 1.3, "range": "0.08 eV, 6% of their mean size (0.07 eV without RPBE)", "signs": "agree"}, "rates": {"about": "By transition-state theory, at kT/h over the highest in free energy of the top and the two sides, with no tunnelling, diffusion or count of equivalent paths. Where two fragments meet, a constant is per site, and is to be multiplied by both coverages. The adsorbate's atoms vibrate harmonically on a rigid slab, with imaginary modes and those under 50 cm⁻¹ raised to that, which understates the entropy of what is loosely bound.", "°C": [200, 300, 400], "forward": {"rev-vdW-DF2_zero_point_change_to_the_top_eV": -0.06, "rev-vdW-DF2_prefactor_over_the_top_at_300_°C_per_s": "1.4e+12", "log10_rate_constant_per_s": {"rev-vdW-DF2": [-1.4, 1.0, 2.6], "r²SCAN+rVV10": [-2.3, 0.2, 2.0], "optB88-vdW": [-1.6, 0.8, 2.5], "RPBE": [-1.4, 1.0, 2.6], "range": [0.9, 0.8, 0.6], "range_without_RPBE": [0.9, 0.8, 0.6]}}, "backward": {"rev-vdW-DF2_zero_point_change_to_the_top_eV": -0.01, "rev-vdW-DF2_prefactor_over_the_top_at_300_°C_per_s": "4.7e+11", "log10_rate_constant_per_s": {"rev-vdW-DF2": [11.6, 11.6, 11.6], "r²SCAN+rVV10": [11.4, 11.4, 11.4], "optB88-vdW": [11.6, 11.6, 11.6], "RPBE": [11.5, 11.5, 11.5], "range": [0.2, 0.2, 0.2], "range_without_RPBE": [0.2, 0.2, 0.2]}}}, "in_rev-vdW-DF2": {"apart": {"H2*": "H to 1 Mo (×2)", "Cl*": "Cl to 1 Mo", "HCl*": "Cl to 1 Mo", "H*": "H to 1 Mo"}, "along_the_path": {"before": {"eV_against_the_top_on_the_structures_mesh": -1.31, "parting_H1–H2_Å": 0.84, "forming_H2–Cl3_Å": 4.05, "bonded": "H to 1 Mo (×2); Cl to 1 Mo"}, "top": {"eV_against_the_top_on_the_structures_mesh": 0.0, "parting_H1–H2_Å": 1.67, "forming_H2–Cl3_Å": 1.36, "bonded": "H to 1 Mo; Cl to 1 Mo"}, "after": {"eV_against_the_top_on_the_structures_mesh": -0.04, "parting_H1–H2_Å": 2.99, "forming_H2–Cl3_Å": 1.3, "bonded": "H to 1 Mo; Cl to 1 Mo"}}, "at_the_top": {"bonds_to_the_slab_Å": {"H1–Mo(s)": [1.82], "Cl3–Mo(s)": [2.78]}, "own_bonds_Å": {"H2–Cl3": 1.36}, "bader_charge_e": -0.43, "bader_charges_e": {"H1": -0.38, "H2": 0.32, "Cl3": -0.37}, "work_function_eV": {"clean": 4.45, "with_it": 4.52}, "d_band_centre_of_the_bonded_atoms_when_clean_eV": -0.11, "largest_move_of_a_slab_atom_Å": 0.12, "wavenumbers_cm-1": "25i 78 116 351 393 584 732 1347 2001", "structure_Å": "H1 0.00 0.00 1.69; H2 -1.44 -0.58 2.30; Cl3 -2.68 -1.06 2.58; Mo(s) 0.58 0.17 -0.03; Mo(s) -3.57 -1.28 -0.05"}}, "run_times": ["a search for a fragment's poses with the learned potential PET-MAD (86 atoms): 296 s on 16 vCPUs (AMD EPYC).", "a search for a step's saddles with the learned potential PET-MAD (87 atoms): 2,737 s on 16 vCPUs (Intel Xeon).", "rev-vdW-DF2 search for a saddle and its ends in our DFT code, with the learned potential PET-MAD choosing the steps (87 atoms): 798 s on 16 vCPUs (AMD EPYC).", "rev-vdW-DF2 relaxation of a slab in our DFT code (84 atoms): 23 s on 16 vCPUs (AMD EPYC).", "rev-vdW-DF2 single point on a slab in our DFT code, with a search for lower electronic states, 3 runs (84 to 87 atoms): 35 to 324 s each on 16 vCPUs (AMD EPYC, Intel Xeon).", "r²SCAN+rVV10 single point on a slab in our DFT code, with a search for lower electronic states, 2 runs (84 to 87 atoms): 239 to 251 s each on 16 vCPUs (Intel Xeon).", "optB88-vdW single point on a slab in our DFT code, with a search for lower electronic states, 2 runs (84 to 87 atoms): 53 to 63 s each on 16 vCPUs (AMD EPYC, Intel Xeon).", "RPBE single point on a slab in our DFT code, with a search for lower electronic states, 2 runs (84 to 87 atoms): 92 to 101 s each on 16 vCPUs (Intel Xeon).", "searches for saddles and their ends with a learned potential, and not DFT (87 atoms): 6 s on one shared H100.", "rev-vdW-DF2 force constants of an adsorbate by finite differences in our DFT code (87 atoms): 208 s on 16 vCPUs (AMD EPYC)."]}